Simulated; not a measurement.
{"subject": "β-Ga₂O₃ with Te on 4.17% of the Ga sites (1.6×10²¹ cm⁻³)", "series": ["Dopants on 4.17% of the Ga sites of β-Ga₂O₃ (1.6×10²¹ cm⁻³)", "Te on Ga in β-Ga₂O₃"], "host": {"name": "β-Ga₂O₃", "space_group": "C2/m", "conventional_vectors_ang": {"a": [12.256, 0.0, 0.005], "b": [0.0, 3.04, 0.0], "c": [-1.389, 0.0, 5.641]}, "about": "Its lattice was relaxed beforehand in our DFT code, with r²SCAN.", "conduction_edge_at": "Γ", "valence_edge_at": "a point 0.70 Å⁻¹ from Γ"}, "cell": {"about": "One neutral dopant in a periodic cell with the undoped lattice, so the dopants form an ordered array, all of them substitutional, with no pairs, clusters or compensating defects. It doesn't show whether so much can be dissolved, or how much of it would be active in a real sample. In particular, one neutral dopant can't form a negative DX centre by taking another's electron.", "formula": "Ga23O36Te", "nearest_dopants_apart_ang": 8.7, "vectors_ang": [[4.74, 4.56, 5.643], [-4.74, 4.56, -5.643], [-7.517, 4.56, 5.638]]}, "structure": {"method": "r²SCAN in VASP 6.6.1 (our patched build), on a k-mesh of 3×3×3, through Γ, with our own optimiser. PBEsol first relaxed 12 starts with no symmetry in a cell of 60 atoms: the dopant on each of the 2 distinct sites, and on the best one or two, with its neighbours moved out or in, with a bond broken in either of two ways, and shaken. r²SCAN then relaxed the lowest few there, each with the symmetry that it nearly had, and the best once more with no symmetry and a bond stretched. That search was repeated in a cell of 30 atoms, where free electrons cost more, and its best form, if new, was tried too. A form with less symmetry is taken only if it's lower by about 0.03 eV. In r²SCAN, a dopant whose valence differs from the replaced atom's began with a moment, and unless one is given lost it, or was lower without it. A hybrid's own relaxation, which wasn't run, might trap a carrier that this leaves free. On a k-mesh of 4×4×4, shifted off Γ, the best form's forces were large, so it was relaxed again there. The other forms' energies are from before that, on the first mesh.", "known_error": "The search can miss a lower form for a dopant with two or more spare electrons. ", "site": "Ga 4i, beside 6 O", "point_group": "m", "keeps_the_site's_symmetry": true, "dopant's_move_ang": 0.37, "bonds_ang": ["O 2.107", "O 2.107", "O 2.149", "O 2.168", "O 2.514", "O 2.514"], "moment_bohr_magnetons": 1.0, "the_replaced_atom's_bonds_ang": ["O 1.938", "O 1.945", "O 1.945", "O 2.012", "O 2.073", "O 2.073"], "atoms_near_the_dopant_ang": ["Te 0.000 0.000 0.000", "O -0.398 1.865 0.896", "O -0.398 -1.865 0.896", "O 2.149 0.000 0.043", "O -1.921 0.000 -1.005", "O 0.226 1.723 -1.817", "O 0.226 -1.723 -1.817", "O 1.159 0.000 2.834", "Ga 0.195 1.563 2.632", "Ga 0.195 -1.563 2.632", "Ga 0.118 3.122 -0.435", "Ga 0.118 -3.122 -0.435", "Ga -3.285 0.000 0.269", "Ga -1.629 1.544 -2.443", "Ga -1.629 -1.544 -2.443", "O -2.672 0.000 2.002", "Ga 3.071 -1.560 0.267", "Ga 3.071 1.560 0.267", "O 2.029 -3.047 -0.023", "O 2.029 3.047 -0.023", "O 2.525 0.000 -2.754", "O -1.850 3.077 -1.076", "O -1.850 -3.077 -1.076", "O -1.247 0.000 -3.564", "Ga 1.563 1.536 -3.080", "Ga 1.563 -1.536 -3.080"], "other_forms": [{"energy_over_it_eV": 0.06, "site": "Ga 4i, beside 6 O", "point_group": "m", "keeps_the_site's_symmetry": true, "dopant's_move_ang": 0.09, "bonds_ang": ["O 2.050", "O 2.050", "O 2.100", "O 2.154", "O 2.277", "O 2.277"]}, {"energy_over_it_eV": 0.16, "site": "Ga 4i, beside 4 O", "point_group": "m", "keeps_the_site's_symmetry": true, "dopant's_move_ang": 0.42, "bonds_ang": ["O 1.940", "O 2.078", "O 2.094", "O 2.094"]}], "notes": ["Another site or form lies close, and the other methods might prefer it."]}, "lattice_strain": {"method": "r²SCAN in VASP 6.6.1 (our patched build): the doped cell's stress, less the undoped cell's and corrected for the plane waves' cutoff and the forces left on its atoms, over the host's stiffness. This is the strain that would free the cell, to first order, averaged over the dopant's orientations. It includes the free carriers' own effect. The bands below are at the undoped lattice, and the gap's further change is the undoped host's under this strain, in r²SCAN.", "known_error": "Against measured lattices, for 17 dopants in Si, Ge, diamond, GaAs, GaSb and two oxides, the median error in the strain over the dopants' density was 0.25 Å³, or 9%, with every sign right, which passed our check. In those oxides, Nb's in SrTiO₃ was 1% too large, and Sn's in In₂O₃ 37% too small. It has no layered host.", "mean_linear_strain_percent": 0.833, "by_axis_percent": {"along a": 0.796, "along b": 1.429, "normal to a and b": 0.273}, "linear_strain_over_the_dopants'_density_ang3": 5.25, "gap's_further_change_eV": -0.193}, "bands": {"method": "Each method is a self-consistent run in VASP 6.6.1 (our patched build) on the structure above, with a Gaussian smearing of 0.08 eV and no spin–orbit coupling. Our own script unfolds its orbitals by projecting them on the host's Bloch states. A doped cell's band edge is where most of the weight of the host's edge state has gone, so the dopant's own states may lie in the gap beyond it. Where the dopant splits degenerate states, an edge or valley is the mean of those that fold onto one k-point of the cell. Changes are from the same cell with no dopant, and an edge's own shift is against the mean potential at the cores of the host's atoms beyond the dopant's neighbours. A share on an atom is that of the weight within all the atoms' spheres. Carriers count as free where over half of their orbital (or 35%, if that gives a whole number of them) lies on the host's few states nearest the edge, or nearly all on its nearest dozen, and the edge itself holds some. Two filled orbitals that share one such state evenly count as one. The plane waves reach 430 eV, with the PAW files Ga_d_GW, O_GW and Te_GW. Levels are from the doped cell's valence edge, and their ranges are over the k-points that were run. The dopant's own are the states with over a quarter of their weight on it, within the energies that were looked at. For these levels, an edge that isn't well defined is taken as the undoped cell's, aligned by the potential at the cores, or, in a cell with no free carriers or partly filled band, as its lowest empty level, if that is higher.", "known_error": "Which of a dopant's carriers are bound, and its own levels, weren't checked against measurements, and one dopant in a cell can't be a mixture of charge states. Mo on 6.25% of In₂O₃'s In sites has no free electrons here in HSE06, though measured Mo-doped films have 2 to 5×10²⁰ cm⁻³. In our tests on F in ZnO and Al in Si, a cutoff of 620 eV with finer grids moved the meta-GGAs' change of gap, Fermi level and mass by at most 1%. For Al in 54 atoms of Si, a finer k-mesh moved HSE06's by 3%, 1% and under 1%. The array's shape matters. For 147 dopants in two shapes of cell, scaled to one concentration, r²SCAN's change of gap differed by a median of 0.012 eV (28% of it), and for one in ten by over 0.04 eV, or more than its own size. ", "HSE06, a screened hybrid": {"k_mesh": "2×2×2, shifted off Γ", "spin": "It was started with a moment, and the array's moments are all parallel. An edge's level is the two spins' mean.", "outcome": "It gives no free carriers.", "moment_bohr_magnetons": {"cell": 1.0, "in_the_dopant's_sphere": 0.52, "in_its_neighbours'": 0.26}, "undoped_gap_eV": 4.149, "conduction_edge": {"note": "It isn't well defined, since the dopant spreads its weight over levels that lie well apart.", "split_in_the_minority_spin_between": [{"shift_eV": -2.855, "weight_percent": 19}, {"shift_eV": 0.361, "weight_percent": 78}]}, "valence_edge": {"shift_eV": -0.03, "weight_kept_percent": 92, "on_the_dopant_percent": 0.1, "minority_spin_over_majority_eV": 0.017}, "gap_between_the_cell's_filled_and_empty_bands_at_the_k_points_run_eV": 0.855, "impurity_bands_in_the_gap": [{"spin": "majority", "range_at_its_few_k_points_eV": [0.9, 1.25], "on_the_dopant_percent": 24, "on_its_neighbours_percent": 62, "can_hold_electrons": 1}, {"spin": "minority", "range_at_its_few_k_points_eV": [1.32, 1.67], "on_the_dopant_percent": 27, "on_its_neighbours_percent": 60, "can_hold_electrons": 1}, {"spin": "majority", "range_at_its_few_k_points_eV": [3.44, 3.69], "on_the_dopant_percent": 55, "on_its_neighbours_percent": 30, "can_hold_electrons": 1}], "dopant's_own_levels": [{"shell": "s", "spin": "minority", "range_at_its_few_k_points_eV": [1.5, 1.67], "on_the_dopant_percent": 27}, {"shell": "p", "spin": "majority", "range_at_its_few_k_points_eV": [3.5, 3.69], "on_the_dopant_percent": 55}, {"shell": "p", "spin": "minority", "range_at_its_few_k_points_eV": [5.5, 5.73], "on_the_dopant_percent": 45}, {"shell": "p", "spin": "majority", "range_at_its_few_k_points_eV": [6.28, 6.91], "on_the_dopant_percent": 41}, {"shell": "p", "spin": "minority", "range_at_its_few_k_points_eV": [6.43, 7.51], "on_the_dopant_percent": 37}], "energies_looked_at_eV": [-1.1, 8.0], "notes": ["Its k-mesh is too coarse to give a wide band's mean level or filling, and may part one such band into several entries."]}, "r²SCAN, a meta-GGA": {"k_mesh": "4×4×4, shifted off Γ", "spin": "It was started with a moment, and the array's moments are all parallel. An edge's level is the two spins' mean.", "outcome": "It gives no free carriers.", "moment_bohr_magnetons": {"cell": 1.0, "in_the_dopant's_sphere": 0.49, "in_its_neighbours'": 0.27}, "undoped_gap_eV": 2.964, "conduction_edge": {"note": "It isn't well defined, since the dopant spreads its weight over levels that lie well apart.", "split_in_the_majority_spin_between": [{"shift_eV": -2.353, "weight_percent": 21}, {"shift_eV": 0.088, "weight_percent": 9}, {"shift_eV": 0.42, "weight_percent": 68}]}, "valence_edge": {"shift_eV": -0.032, "weight_kept_percent": 93, "on_the_dopant_percent": 0.1, "minority_spin_over_majority_eV": 0.013}, "gap_between_the_cell's_filled_and_empty_bands_at_the_k_points_run_eV": 0.07, "conduction_band_at_the_level_that_one_electron_for_each_dopant_would_reach": {"slope_over_the_undoped_band's": 0.85, "with_only_the_seven_nearest_put_down_to_the_array": 0.82, "with_the_array's_own_slowing": 0.72, "weight_kept_percent": 69, "on_the_dopant_percent": 12.0, "mostly_in_its_shell": "p", "on_the_replaced_atom_when_undoped_percent": 2.0}, "impurity_bands_in_the_gap": [{"spin": "majority", "mean_eV": 0.92, "range_eV": [0.64, 1.01], "filled_percent": 100, "on_the_dopant_percent": 23, "on_its_neighbours_percent": 62, "can_hold_electrons": 1}, {"spin": "minority", "mean_eV": 1.27, "range_eV": [0.99, 1.35], "filled_percent": 100, "on_the_dopant_percent": 25, "on_its_neighbours_percent": 61, "can_hold_electrons": 1}, {"spin": "majority", "mean_eV": 3.22, "range_eV": [3.05, 3.32], "filled_percent": 100, "on_the_dopant_percent": 52, "on_its_neighbours_percent": 31, "can_hold_electrons": 1}], "dopant's_own_levels": [{"shell": "p", "lies": "in the gap", "spin": "majority", "mean_eV": 3.22, "range_eV": [3.07, 3.32], "filled_percent": 100, "on_the_dopant_percent": 52}, {"shell": "p", "lies": "in the conduction band", "spin": "minority", "mean_eV": 4.52, "range_eV": [4.22, 4.72], "filled_percent": 0, "on_the_dopant_percent": 44}, {"shell": "p", "lies": "in the conduction band", "spin": "majority", "mean_eV": 5.56, "range_eV": [5.15, 6.22], "filled_percent": 0, "on_the_dopant_percent": 36}, {"shell": "p", "lies": "in the conduction band", "spin": "minority", "mean_eV": 5.79, "range_eV": [5.34, 6.35], "filled_percent": 0, "on_the_dopant_percent": 34}], "energies_looked_at_eV": [-1.2, 6.9]}, "TASK, a meta-GGA made for band gaps": {"k_mesh": "4×4×4, shifted off Γ", "spin": "It was started with a moment, and the array's moments are all parallel. An edge's level is the two spins' mean.", "outcome": "It gives no free carriers.", "moment_bohr_magnetons": {"cell": 1.0, "in_the_dopant's_sphere": 0.55, "in_its_neighbours'": 0.25}, "undoped_gap_eV": 4.058, "conduction_edge": {"note": "It isn't well defined, since the dopant spreads its weight over levels that lie well apart.", "split_in_the_minority_spin_between": [{"shift_eV": -2.853, "weight_percent": 18}, {"shift_eV": 0.321, "weight_percent": 77}]}, "valence_edge": {"shift_eV": -0.032, "weight_kept_percent": 92, "on_the_dopant_percent": 0.1, "minority_spin_over_majority_eV": 0.015}, "gap_between_the_cell's_filled_and_empty_bands_at_the_k_points_run_eV": 0.727, "conduction_band_at_the_level_that_one_electron_for_each_dopant_would_reach": {"slope_over_the_undoped_band's": 0.85, "with_only_the_seven_nearest_put_down_to_the_array": 0.84, "with_the_array's_own_slowing": 0.76, "weight_kept_percent": 80, "on_the_dopant_percent": 8.0, "mostly_in_its_shell": "p", "on_the_replaced_atom_when_undoped_percent": 2.1}, "impurity_bands_in_the_gap": [{"spin": "majority", "mean_eV": 1.09, "range_eV": [0.85, 1.17], "filled_percent": 100, "on_the_dopant_percent": 23, "on_its_neighbours_percent": 63, "can_hold_electrons": 1}, {"spin": "minority", "mean_eV": 1.46, "range_eV": [1.24, 1.54], "filled_percent": 100, "on_the_dopant_percent": 26, "on_its_neighbours_percent": 62, "can_hold_electrons": 1}, {"spin": "majority", "mean_eV": 3.6, "range_eV": [3.45, 3.68], "filled_percent": 100, "on_the_dopant_percent": 54, "on_its_neighbours_percent": 32, "can_hold_electrons": 1}], "dopant's_own_levels": [{"shell": "s", "lies": "in the gap", "spin": "minority", "mean_eV": 1.46, "range_eV": [1.29, 1.54], "filled_percent": 100, "on_the_dopant_percent": 26}, {"shell": "p", "lies": "in the gap", "spin": "majority", "mean_eV": 3.6, "range_eV": [3.47, 3.68], "filled_percent": 100, "on_the_dopant_percent": 54}, {"shell": "p", "lies": "in the conduction band", "spin": "minority", "mean_eV": 5.07, "range_eV": [4.81, 5.28], "filled_percent": 0, "on_the_dopant_percent": 47}, {"shell": "p", "lies": "in the conduction band", "spin": "majority", "mean_eV": 6.26, "range_eV": [5.76, 6.98], "filled_percent": 0, "on_the_dopant_percent": 39}, {"shell": "p", "lies": "in the conduction band", "spin": "minority", "mean_eV": 6.68, "range_eV": [6.24, 7.27], "filled_percent": 0, "on_the_dopant_percent": 36}], "energies_looked_at_eV": [-1.2, 7.9]}, "LAK, a meta-GGA made for gaps and bonding": {"k_mesh": "4×4×4, shifted off Γ", "spin": "It was started with a moment, and the array's moments are all parallel. An edge's level is the two spins' mean.", "outcome": "It gives no free carriers.", "moment_bohr_magnetons": {"cell": 1.0, "in_the_dopant's_sphere": 0.5, "in_its_neighbours'": 0.27}, "undoped_gap_eV": 3.243, "conduction_edge": {"note": "It isn't well defined, since the dopant spreads its weight over levels that lie well apart.", "split_in_the_minority_spin_between": [{"shift_eV": -2.11, "weight_percent": 23}, {"shift_eV": 0.392, "weight_percent": 74}]}, "valence_edge": {"shift_eV": -0.032, "weight_kept_percent": 93, "on_the_dopant_percent": 0.1, "minority_spin_over_majority_eV": 0.013}, "gap_between_the_cell's_filled_and_empty_bands_at_the_k_points_run_eV": 0.325, "conduction_band_at_the_level_that_one_electron_for_each_dopant_would_reach": {"slope_over_the_undoped_band's": 0.9, "with_only_the_seven_nearest_put_down_to_the_array": 0.88, "with_the_array's_own_slowing": 0.8, "weight_kept_percent": 82, "on_the_dopant_percent": 6.2, "mostly_in_its_shell": "p", "on_the_replaced_atom_when_undoped_percent": 2.1}, "impurity_bands_in_the_gap": [{"spin": "majority", "mean_eV": 1.0, "range_eV": [0.73, 1.08], "filled_percent": 100, "on_the_dopant_percent": 23, "on_its_neighbours_percent": 62, "can_hold_electrons": 1}, {"spin": "minority", "mean_eV": 1.42, "range_eV": [1.16, 1.51], "filled_percent": 100, "on_the_dopant_percent": 27, "on_its_neighbours_percent": 60, "can_hold_electrons": 1}, {"spin": "majority", "mean_eV": 3.25, "range_eV": [3.09, 3.34], "filled_percent": 100, "on_the_dopant_percent": 52, "on_its_neighbours_percent": 32, "can_hold_electrons": 1}], "dopant's_own_levels": [{"shell": "s", "lies": "in the gap", "spin": "minority", "mean_eV": 1.42, "range_eV": [1.24, 1.51], "filled_percent": 100, "on_the_dopant_percent": 27}, {"shell": "p", "lies": "in the gap", "spin": "majority", "mean_eV": 3.25, "range_eV": [3.11, 3.34], "filled_percent": 100, "on_the_dopant_percent": 52}, {"shell": "p", "lies": "in the conduction band", "spin": "minority", "mean_eV": 5.02, "range_eV": [4.75, 5.27], "filled_percent": 0, "on_the_dopant_percent": 42}, {"shell": "p", "lies": "in the conduction band", "spin": "majority", "mean_eV": 5.81, "range_eV": [5.4, 6.51], "filled_percent": 0, "on_the_dopant_percent": 36}, {"shell": "p", "lies": "in the conduction band", "spin": "minority", "mean_eV": 6.11, "range_eV": [5.65, 6.66], "filled_percent": 0, "on_the_dopant_percent": 33}], "energies_looked_at_eV": [-1.2, 7.2]}, "agreement": "The methods agree on the number of free carriers."}, "run_times": ["PBEsol relaxation of a doped cell in VASP, 24 runs (30 to 60 atoms): 61 to 877 s each on 8 vCPUs (AMD EPYC, Intel Xeon).", "r²SCAN relaxation of a doped cell in VASP, 10 runs (30 to 60 atoms): 1,387 to 7,610 s each on 32 vCPUs (AMD EPYC, Intel Xeon).", "r²SCAN relaxation of a doped cell in VASP, 5 runs (30 atoms): 1,194 to 2,501 s each on 16 vCPUs (AMD EPYC, Intel Xeon).", "r²SCAN stress of the doped cell in VASP, 2 runs (60 atoms): 2,174 to 2,492 s each on 32 vCPUs (AMD EPYC).", "r²SCAN stress of the undoped cell in VASP (60 atoms): 1,383 s on 32 vCPUs (AMD EPYC).", "r²SCAN bands of the doped cell in VASP (60 atoms): 1,699 s on 32 vCPUs (Intel Xeon).", "r²SCAN bands of the undoped cell in VASP (60 atoms): 1,016 s on 32 vCPUs (AMD EPYC).", "TASK bands of the doped cell in VASP (60 atoms): 1,694 s on 32 vCPUs (Intel Xeon).", "TASK bands of the undoped cell in VASP (60 atoms): 1,125 s on 32 vCPUs (AMD EPYC).", "LAK bands of the doped cell in VASP (60 atoms): 1,734 s on 32 vCPUs (AMD EPYC).", "LAK bands of the undoped cell in VASP (60 atoms): 1,066 s on 32 vCPUs (AMD EPYC).", "HSE06 bands of the doped cell in VASP (60 atoms): 8,291 s on 32 vCPUs (AMD EPYC).", "HSE06 bands of the undoped cell in VASP (60 atoms): 4,177 s on 32 vCPUs (AMD EPYC)."]}